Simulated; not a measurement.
{"formula": "Ca4NiPt", "space_group": "C2/c", "property": "electric field gradients and quadrupole couplings", "method": {"name": "r²SCAN", "program": "our DFT code", "known_error": "These runs use our DFT code's usual PAW data, as the ground state did."}, "notes": ["The gradients are for atoms at rest. Vzz is the tensor's principal value of largest size. A coupling is the size of eQVzz/h, for the isotope's tabulated quadrupole moment Q (Stone, IAEA, INDC(NDS)-0833, 2021). A site's number counts its element's sites in the structure's order.", "Spin–orbit coupling is left out, which can move the gradients at and beside Pt. In our tests it moved some heavy elements' by next to nothing, and Bi's in Bi₂Se₃ by over half.", "We haven't compared a gradient at Pt with measurement, so the known error doesn't cover it.", "The gradients are those of the magnetic state, whose order, uneven filling of the orbitals or slight distortion can give a site a gradient or an asymmetry that the structure's symmetry forbids. Where it makes a site's atoms differ, the largest is given. An NQR line leaves out the hyperfine field of that order, which would split it."], "caution": "Some of these results are doubtful; see the notes after them.", "structure": {"cell": {"a": 9.189, "b": 13.353, "c": 6.46, "beta": 125.14}, "sites": [["Ca", "8f", 0.1303, 0.1807, 0.0987], ["Ca", "8f", 0.198, 0.4434, 0.2616], ["Ni", "4e", 0, 0.0037, 0.25], ["Pt", "4e", 0, 0.635, 0.25]], "relaxed_in": "r²SCAN", "starting_structure": "a calculated one from the Alexandria database"}, "values": {"sites": {"Ca1": {"Vzz_1e21_V_per_m2": 1.56, "asymmetry": 0.31, "isotope": "43Ca", "quadrupole_coupling_size_MHz": 1.54, "highest_NQR_line_MHz": 0.327}, "Ca2": {"Vzz_1e21_V_per_m2": 2.23, "asymmetry": 0.92, "isotope": "43Ca", "quadrupole_coupling_size_MHz": 2.2, "highest_NQR_line_MHz": 0.428}, "Ni": {"Vzz_1e21_V_per_m2": 2.31, "asymmetry": 0.02, "isotope": "61Ni", "quadrupole_coupling_size_MHz": 9.05, "highest_NQR_line_MHz": 4.52}, "Pt": {"Vzz_1e21_V_per_m2": 9.72, "asymmetry": 0.55, "Vzz_axis": "at 30° to its shortest bond (to Ca)"}}}, "ground_state": {"method": "r²SCAN", "program": "our DFT code", "energy_above_hull_meV_per_atom": 74, "magnetic_order": "ferromagnetic", "kind_of_order_is_decided_in_this_method": false}, "notes_on_the_results": {"notes": ["By Löwdin's projections in our DFT code, Pt's d orbitals hold 9.22 electrons, and dxy + dx²−y² − (dxz + dyz)/2 − dz² is +0.02, with z along the axis of Vzz. These counts move charge from anions to cations, so they compare only between sites with like neighbours, and to about 0.03 electron. A positive imbalance makes Vzz more positive, but uneven p orbitals, which aren't counted, often outweigh it.", "The gradient at Pt is what is left of large parts that cancel.", "The gradient at Ni is less sure than the known error says. In our repeats of gradients over 0.3 × 10²¹ V/m² that passed our other checks, our DFT code's and VASP's sizes differed by over a quarter at 17 of 48 sites of Ni, against 4% of the sites of most other elements.", "At Ca1, Ca2 and Ni, a coarser mesh of k-points may change the gradient by up to a quarter, or by 0.04 × 10²¹ V/m² where it is small.", "Where the asymmetry is near 1, Vzz's sign and axis say little.", "The remaining notes are on the crystal's structure and ground state.", "The magnetic order is undecided, since the lowest states are too close to rank with confidence. DFT often gives a metal weak moments that the real one lacks, so this one's may not be real."]}, "run_times": {"this_property": ["Our DFT code, r²SCAN single point with electric field gradients (12 atoms, 588 k-points, spin-polarised): 4.8 min on 16 vCPUs (Intel Xeon).", "Our DFT code, r²SCAN single point with electric field gradients on a coarser k-mesh as a check (12 atoms, 288 k-points, spin-polarised): 2.5 min on 16 vCPUs (Intel Xeon).", "Our DFT code, r²SCAN single point (12 atoms, 288 k-points, spin-polarised): 56 s on 16 vCPUs (AMD EPYC).", "Together these used 2.2 vCPU-hours."]}}